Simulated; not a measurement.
{"formula": "Mg3Pd2PtGa3", "space_group": "P-62m", "property": "orbital make-up of the electronic states", "method": {"name": "r²SCAN, with Löwdin's projections of the states", "program": "our DFT code", "known_error": "In our tests on 61 crystals, our DFT code and VASP agreed within 0.05 eV on a centre and 1 point on a share nine times in ten, but another choice of orbitals often changes a share by 10 to 60% of itself, and typically moves a centre by 0.1 eV, or by 0.3 for an early metal's d and 0.7 for a metal's p."}, "notes": ["Our DFT code projects the states on free atoms' orbitals, made orthogonal by Löwdin's method, and our own script averages over energy, so counts and shares are approximate.", "A shell's centre is the mean energy of the middle 80% of its filled states, over all its element's atoms, and its marks are the means around their 10% and 90% points. Its count includes its share of the bonds, so a formally empty shell has one too.", "Energies are from the Fermi level, and states are counted down to −12 eV, or −17 for Ga 4s and Ga 4p. A shell may have gaps between its marks, so its centre is a mean and needn't be a level. Weight in a distant band can pull a mark far out, and the centre too.", "Densities of states are of both spins, and are converged to about 5%, except beside narrow peaks and in dips. Those at the Fermi level are averaged over about 0.1 eV, so beside a steep edge they take in its tail.", "The rest of the states lies in shells that aren't named, such as most elements' outer s, or in no orbital, as between the atoms. Most metals' empty p shells aren't projected on, so their neighbours' counts and shares take in part of that weight.", "These states are calculated without spin–orbit coupling, which would split Pt 5d."], "structure": {"cell": {"a": 6.786, "c": 3.818}, "sites": [["Mg", "3f", 0.4076, 0, 0], ["Pd", "2d", "1/3", "2/3", 0.5], ["Pt", "1a", 0, 0, 0], ["Ga", "3g", 0.7432, 0, 0.5]], "relaxed_in": "r²SCAN", "starting_structure": "a calculated one from the Open Quantum Materials Database"}, "values": {"filled_shells": {"Pd 4d": {"electrons_per_atom": 9.5, "centre_eV": -3.58, "lower_mark_eV": -4.6, "upper_mark_eV": -2.5}, "Pt 5d": {"electrons_per_atom": 9.1, "centre_eV": -4.08, "lower_mark_eV": -5.8, "upper_mark_eV": -2.6}, "Ga 4s": {"electrons_per_atom": 1.4, "centre_eV": -6.61, "lower_mark_eV": -9.5, "upper_mark_eV": -1.5}, "Ga 4p": {"electrons_per_atom": 2.5, "centre_eV": -3.54, "lower_mark_eV": -7.1, "upper_mark_eV": -0.6}}, "states_at_the_fermi_level_per_eV_per_atom": 0.26, "mean_states_per_eV_per_atom_in_ranges_from_the_fermi_level": {"−1.5 to 0 eV": 0.33, "−0.3 to 0 eV": 0.27, "0 to 0.3 eV": 0.3, "0 to 1.5 eV": 0.36}, "shares_at_the_fermi_level_percent": {"Ga 4p": 48, "Ga 4s": 10, "Pd 4d": 10, "Pt 5d": 6, "the rest": 26}, "states_at_the_fermi_level_per_eV_per_atom_of_its_element": {"Pd 4d": 0.11, "Pt 5d": 0.14, "Ga 4s": 0.076, "Ga 4p": 0.38}}, "ground_state": {"method": "r²SCAN", "program": "our DFT code", "energy_above_hull_meV_per_atom": 37, "magnetic_order": "none"}, "notes_on_the_results": {"notes": ["Within 1.5 eV of the Fermi level the density of states, per eV and atom and averaged over about 0.1 eV, is highest (0.47) at +0.60 eV. Within 1.5 eV of the Fermi level it is lowest (0.26) at −0.05 eV."]}, "run_times": {"this_property": ["Our DFT code, r²SCAN single point with density of states (9 atoms, 324 k-points, 2,057-point k-mesh for the density of states): 67 s on 4 vCPUs (AMD EPYC)."]}}